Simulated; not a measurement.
{"formula": "Rb4La3AcTe8", "space_group": "R-3m", "property": "electric field gradients and quadrupole couplings", "method": {"name": "r²SCAN+rVV10", "program": "dft", "known_error": "In our tests on 74 crystals, 83 quadrupole couplings of various elements lay typically 10% from the measured ones, and within 25% four times in five, though small ones can be far off."}, "notes": ["The gradients are for atoms at rest. Vzz is the tensor's principal value of largest size. A coupling is the size of eQVzz/h, for the isotope's tabulated quadrupole moment Q (Stone, IAEA, INDC(NDS)-0833, 2021). A site's number counts its element's sites in the structure's order.", "Spin–orbit coupling is left out, which can move the gradients at and beside Te. In our tests it moved some heavy elements' by next to nothing, and Bi's in Bi₂Se₃ by over half.", "We haven't compared a gradient at Ac with measurement, so the known error doesn't cover it.", "The remaining notes are on the crystal's structure and ground state.", "The gap in r²SCAN+rVV10 is typically 20 to 30% too narrow, by our tests.", "With spin–orbit coupling a gap in r²SCAN+rVV10 is usually too narrow, so it needn't be nearer the real one than the gap without."], "structure": {"cell": {"a": 9.494, "c": 25.266}, "sites": [["Rb", "3a", 0, 0, 0], ["Rb", "9e", 0.5, 0, 0], ["La", "9d", 0.5, 0, 0.5], ["Ac", "3b", 0, 0, 0.5], ["Te", "6c", 0, 0, 0.2363], ["Te", "18h", 0.1634, 0.8366, 0.0958]], "relaxed_in": "r²SCAN+rVV10", "starting_structure": "a calculated one from the Alexandria database"}, "values": {"sites": {"Rb1": {"Vzz_1e21_V_per_m2": -2.51, "asymmetry": 0.0, "isotope": "87Rb", "quadrupole_coupling_size_MHz": 8.11, "highest_NQR_line_MHz": 4.06}, "Rb2": {"Vzz_1e21_V_per_m2": -2.28, "asymmetry": 0.14, "isotope": "87Rb", "quadrupole_coupling_size_MHz": 7.35, "highest_NQR_line_MHz": 3.68}, "La": {"Vzz_1e21_V_per_m2": 1.95, "asymmetry": 0.33, "Vzz_axis": "at 48° to its shortest bond (to Te)", "isotope": "139La", "quadrupole_coupling_size_MHz": 9.69, "highest_NQR_line_MHz": 2.05}, "Ac": {"Vzz_1e21_V_per_m2": 5.57, "asymmetry": 0.0}, "Te1": {"Vzz_1e21_V_per_m2": -0.25, "asymmetry": 0.0}, "Te2": {"Vzz_1e21_V_per_m2": -1.87, "asymmetry": 0.07}}}, "ground_state": {"method": "r²SCAN+rVV10", "program": "dft", "energy_above_hull_meV_per_atom": 2, "magnetic_order": "none"}, "run_times": {"this_property": ["r²SCAN+rVV10 single point with electric field gradients (16 atoms, 4×4×4 k-mesh): 48 s on 4 vCPUs (Intel Xeon)."]}}